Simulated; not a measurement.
{"formula": "GaTeCl", "space_group": "Pnnm", "property": "point defect", "of": {"defect": "N on Te's site"}, "method": {"name": "HSE06 supercell at one k-point, with the atoms held where r²SCAN+rVV10 left them after a search in PBEsol, and corrected for its size", "program": "VASP 6.6.1, with our DFT code for the band gap and the permittivities, and pydefect 0.10.1 for the correction", "known_error": "Only two deep acceptors' levels were checked, which were 0.06 and 0.13 eV deeper than measured; it binds localised holes less deeply than our study in r²SCAN, by up to 2 eV in the widest gaps."}, "notes": ["Charges from +1 to −1 were calculated, in a supercell of 48 atoms whose images lie 10.0 Å apart. There, at one mean-value k-point, away from Γ, VASP relaxed nine defect structures with PBEsol, and then, with r²SCAN+rVV10, the best at each charge that the defect held. A relaxation stops, often at its first step in the second functional, once it is predicted to gain under 4 meV more in the first or 8 meV in the second, and that gain is counted. One that runs out of steps may have up to 50 meV left. The size correction (after Kumagai and Oba) uses a static permittivity of 5.5 to 11.6 by axis.", "Only the nearest neighbours are listed, so longer bonds may be left out.", "The remaining notes are on the crystal's structure and ground state.", "The gap in r²SCAN+rVV10 is typically 20 to 30% too narrow, by our tests.", "With spin–orbit coupling a gap in r²SCAN+rVV10 is usually too narrow, so it needn't be nearer the real one than the gap without."], "caution": "Some of these results are doubtful; see the notes after them.", "values": {"host_band_gap_eV": 3.03, "stable_charges": [0, -1], "further_charges_may_be_stable": true, "transition_levels": [{"charges": "0/-1", "above_valence_band_eV": 0.53, "below_conduction_band_eV": 2.5}]}, "structure": {"cell": {"a": 5.847, "b": 14.401, "c": 4.086}, "sites": [["Ga", "4g", 0.0168, 0.1875, 0], ["Te", "4g", 0.2417, 0.3455, 0], ["Cl", "4g", 0.2622, 0.0727, 0]], "relaxed_in": "r²SCAN+rVV10", "starting_structure": "a measured one from the Crystallography Open Database"}, "ground_state": {"method": "r²SCAN+rVV10", "program": "our DFT code", "energy_above_hull_meV_per_atom": 0, "magnetic_order": "none"}, "notes_on_the_results": {"notes": ["VASP then ran HSE06 on three of the defect's structures and on the perfect cell, with the atoms held. Those are the states that were stable in r²SCAN or might become so, and the hybrid hasn't tested any other charge. The valence-band top is the perfect cell's highest level, moved by r²SCAN's step from its k-point to the true top, and the gap of 3.0 eV is HSE06's by our DFT code. These values leave out spin–orbit coupling, which narrows the ground state's gap by 0.16 eV.", "As the Fermi level rises through the gap, the defect's charge goes from 0 to −1. (0/−1) lies 0.53 eV above the valence-band top and 2.50 eV below the conduction-band bottom. No positive state was found to be stable in the gap (but no starting structure put a second hole into the first one's distortion).", "Counting from the valence-band top, the study from r²SCAN+rVV10's energies, in the same gap, has (0/−1) at 0.83 eV. That study's energy at a charge of 0 isn't plain r²SCAN's, whose self-interaction tends to spread a carrier. The trapped hole's energy is taken from its orbital, as calculated in the same structure without that carrier.", "At a charge of −1, it has 3 Ga at 1.89 to 1.92 Å, where Te had 3 Ga at 2.64 Å, and lies 0.8 Å off the site. At a charge of 0, with one unpaired electron and 76% of the atoms' spin on one N, it has 3 Ga at 1.96 to 1.99 Å, where Te had 3 Ga at 2.64 Å, and lies 1.0 Å off the site.", "With self-interaction taken out, the study in r²SCAN traps a hole 0.83 eV from the valence-band top, at a charge of 0. Methods can differ by half an eV or more on such a carrier, even on one structure.", "HSE06 often makes so wide a gap too narrow, by a few tenths of an eV or, in the widest, by over 2 eV, so levels may lie further from one edge or both than is given, and one just inside the true gap may be missed.", "The remaining notes are on the crystal's structure and ground state.", "Learned potentials relaxed some other structures of this formula and put them higher, and DFT didn't calculate them, so one may still be lower."]}, "run_times": {"this_property": ["Our DFT code, r²SCAN single point, 2 runs (12 atoms): 10 s (24 k-points) and 18 s (112 k-points) on 4 vCPUs (AMD EPYC).", "Our DFT code, r²SCAN single point with band energies (12 atoms, 24 k-points, bands at 58 k-points): 9 s on 16 vCPUs (AMD EPYC).", "Our DFT code, r²SCAN single point with band energies, 2 runs (12 atoms, 24 k-points): 8 s (bands at 7 k-points) and 17 s (bands at 27 k-points) on 4 vCPUs (AMD EPYC).", "Our DFT code, HSE06 single point with band energies (12 atoms, 24 k-points, bands at 2 k-points): 72 s on 16 vCPUs (AMD EPYC).", "Our DFT code, r²SCAN single point with band energies (12 atoms, 64 k-points, bands at 4 k-points): 17 s on 4 vCPUs (Intel Xeon).", "Our DFT code, r²SCAN DFPT Γ-point phonons, permittivity and Born charges with their ground state (12 atoms, 48 k-points, 210-point k-mesh for the density and further k-points of its own for the field's response): 1.7 min on 16 vCPUs (AMD EPYC).", "pydefect, finite-size charge corrections, 17 runs: 2 to 4 s each on 4 vCPUs (AMD EPYC), summing to 43 s.", "Its runs, timed or not, include those on the perfect crystal, and the semilocal search for the defect's structures."]}}